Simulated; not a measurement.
{"subject": "Diffusion of Ti along the coincidence interface of Ir(111) with Ta-terminated WC-type TaN(0001)", "series": ["Solutes and the host's own atoms diffusing along the coincidence interface of Ir(111) with Ta-terminated WC-type TaN(0001), in which the moving element changes", "Diffusion of Ti along interfaces of Ir (fcc), in which the liner or cap changes"], "method": "Plane-wave PAW r²SCAN, at a cutoff of 570 eV, with no spin–orbit coupling, zero-point energy, tunnelling or entropy. The periodic cell has 187 sites and one defect, 10.9 Å from its images. Its size is fixed, as are the atoms at its second interface, 13.4 Å away through the Ir and 10.9 Å on the other side. The perfect crystal's cell has 108 sites, and meshes that are about as dense. A learned potential proposed the defect's forms and the hops between them, some of several atoms at once, from 4.5 Å into the Ir, where heights are negative, to 1.0 Å beyond the interface. The guest wasn't tried on the sites of the TaN or inside that, where it may lie lower. An optimiser of ours then relaxed on r²SCAN's forces the forms that might be lowest, and the forms and saddles of the lowest routes, aiming at 0.03 eV/Å, on 4 k-points and with a Gaussian smearing of 0.25 eV. Those runs had no spin. It passed by those of the host's hops that the potential, corrected by the case's DFT results, put about 0.3 eV or more under their route's top. Hops in which atoms pass from site to site in a ring round the cell were left out. Each relaxed hop was traced from end to end, in steps that move no atom by more than about 1 Å, so a short one may have no points but its ends and its top. No frequencies were calculated. Each energy is a single point on 25 k-points, with a search for lower electronic states, extrapolated from a smearing of 0.15 eV. There the program solves a few k-points and interpolates to the rest, and the search's trials take a coarser mesh. The other methods are such single points on r²SCAN's deciding structures, on 25 k-points, scaled to their own volume of Ir: PBEsol (480 eV, lengths × 0.9959) and RPBE (480 eV, lengths × 1.011). Lengths, charges and moments are r²SCAN's. A route is a chain of hops that carries Ti on without end, at least partly along the named direction, and its migration barrier is its highest point over that defect's lowest form. A guest and its vacancy or extra atom travel together, within about half the cell's width, so routes on which they part are left out. Each activation energy counts from the lowest state in its own cell, so where the interface binds the mover it can have a higher one than the crystal and still carry more. An activation energy adds the cost of forming that defect from the lowest state of Ti in the same cell, with the host's atoms taken from or given to the perfect crystal.", "known_errors": "In random cases without a gap, a second search, twice as hard and on another potential, changed the easiest direction's value by 0.03 eV on average (2% of the mean value), and by over 0.1 eV in 4 of 32, and the other direction's by 0.02 eV on average (1% of the mean value), and by over 0.1 eV in 3 of 32. In tests, mostly of metals' grain boundaries, a new search in a cell of about twice the area changed the easiest direction's value by 0.15 eV on average (8% of the mean value), and by over 0.1 eV in 7 of 12, and the other direction's by 0.13 eV on average (6% of the mean value), and by over 0.1 eV in 3 of 11. One ordered boundary or interface at 0 K isn't a real one, which is more disordered and has many routes.", "lab_check": "This sort missed its lab check, of activation energies along wires' interfaces. Differences between liners or caps were off by 0.39 eV, or 128% of their measured size. Real liners and caps are often amorphous, and ours are crystals.", "clean_interface": {"method": "r²SCAN", "surface_cells_of_wire_and_partner": [16, 13], "angle_between_their_shortest_lattice_vectors_deg": 13.9, "wire_strain_percent": 0, "partner_principal_strains_percent": [2.7, 2.7], "wire_thickness_A": 13.4, "partner_thickness_A": 10.9, "wire_atoms_in_a_full_layer": 16, "wire_atoms_added_at_the_interface": 0, "wires_outer_layers": [{"atoms": 16, "spacing_from_the_partners_first_layer_A": 2.27}], "pairs_across_the_interface": {"Ir-N": {"shortest_A": 3.61}, "Ir-Ta": {"shortest_A": 2.5, "within_3.73_A": {"pairs_per_nm2": 52.7, "mean_A": 3.01}}}, "work_of_separation_J_m2": 6.1, "work_of_parting_one_layer_within_the_wire_J_m2": 3.76, "found_by": "learned potentials' searches over translations and the number of the wire's atoms, with the lowest forms relaxed in r²SCAN. The orientation and termination were chosen, and the interface was kept sharp."}, "in_the_perfect_crystal": [{"defect": "Ti on a site", "searched": {"PET-MAD": {"starts": 5, "forms": 1}, "r²SCAN": {"forms": 1}}, "forms": [{"form": "A", "Ti": {"neighbours_A": {"Ir": [2.7, 2.7, 2.7, 2.7, 2.7, 2.71, 2.71, 2.71, 2.71, 2.71, 2.71, 2.71]}, "next_atom_beyond_those_A": 3.83, "Voronoi_volume_A3": 14.0, "from_the_nearest_Ir_site_A": 0.0, "Bader_charge_e": 1.62}, "over_the_lowest_form_eV": {"r²SCAN": 0.0}}], "lowest_form_over_the_lowest_state_of_Ti_here_eV": {"r²SCAN": 0.0, "PBEsol": 0.0, "RPBE": 0.0}}, {"defect": "Ti in place of Ir, with one Ir vacancy", "searched": {"PET-MAD": {"starts": 20, "forms": 6, "paths": 14}, "r²SCAN": {"forms": 5, "paths": 3, "further_tops_looked_at": 3}}, "forms": [{"form": "A", "Ti": {"neighbours_A": {"Ir": [2.68, 2.68, 2.68, 2.68, 2.71, 2.71, 2.71, 2.72, 2.73, 2.73, 2.73, 2.78]}, "next_atom_beyond_those_A": 3.8, "Voronoi_volume_A3": 14.1, "from_the_nearest_Ir_site_A": 0.05, "Bader_charge_e": 1.63}, "emptiest_Ir_site_before_it_was_emptied": {"neighbours_A": {"Ir": [2.72, 2.72, 2.72, 2.72, 2.72, 2.72, 2.72, 2.72, 2.72, 2.72, 2.72, 2.72]}, "next_atom_beyond_those_A": 3.84, "Voronoi_volume_A3": 14.2}, "nearest_atom_to_that_site_now_A": 2.68, "Ti_to_that_A": 5.38, "over_the_lowest_form_eV": {"r²SCAN": 0.0}}, {"form": "B", "Ti": {"neighbours_A": {"Ir": [2.7, 2.7, 2.7, 2.7, 2.71, 2.71, 2.71, 2.71, 2.71, 2.71, 2.71, 2.71]}, "next_atom_beyond_those_A": 3.83, "Voronoi_volume_A3": 14.0, "from_the_nearest_Ir_site_A": 0.0, "Bader_charge_e": 1.62}, "emptiest_Ir_site_before_it_was_emptied": {"neighbours_A": {"Ir": [2.72, 2.72, 2.72, 2.72, 2.72, 2.72, 2.72, 2.72, 2.72, 2.72, 2.72, 2.72]}, "next_atom_beyond_those_A": 3.84, "Voronoi_volume_A3": 14.2}, "nearest_atom_to_that_site_now_A": 2.66, "Ti_to_that_A": 7.19, "over_the_lowest_form_eV": {"r²SCAN": 0.06}}, {"form": "C", "Ti": {"neighbours_A": {"Ir": [2.7, 2.7, 2.7, 2.7, 2.7, 2.7, 2.7, 2.71, 2.71, 2.71, 2.73, 2.73]}, "next_atom_beyond_those_A": 3.83, "Voronoi_volume_A3": 14.0, "from_the_nearest_Ir_site_A": 0.0, "Bader_charge_e": 1.62}, "emptiest_Ir_site_before_it_was_emptied": {"neighbours_A": {"Ir": [2.72, 2.72, 2.72, 2.72, 2.72, 2.72, 2.72, 2.72, 2.72, 2.72, 2.72, 2.72]}, "next_atom_beyond_those_A": 3.84, "Voronoi_volume_A3": 14.2}, "nearest_atom_to_that_site_now_A": 2.67, "Ti_to_that_A": 4.71, "over_the_lowest_form_eV": {"r²SCAN": 0.2}}, {"form": "D", "Ti": {"neighbours_A": {"Ir": [2.66, 2.66, 2.66, 2.66, 2.69, 2.69, 2.75, 2.75, 2.75, 2.75, 2.79]}, "next_atom_beyond_those_A": 3.73, "Voronoi_volume_A3": 15.3, "from_the_nearest_Ir_site_A": 0.1, "Bader_charge_e": 1.62}, "emptiest_Ir_site_before_it_was_emptied": {"neighbours_A": {"Ir": [2.72, 2.72, 2.72, 2.72, 2.72, 2.72, 2.72, 2.72, 2.72, 2.72, 2.72, 2.72]}, "next_atom_beyond_those_A": 3.84, "Voronoi_volume_A3": 14.2}, "nearest_atom_to_that_site_now_A": 2.62, "Ti_to_that_A": 2.62, "over_the_lowest_form_eV": {"r²SCAN": 0.29}}], "lowest_form_over_the_lowest_state_of_Ti_here_eV": {"r²SCAN": 1.58, "PBEsol": 1.83, "RPBE": 1.5}, "main_hops": [{"hop": 1, "between_forms": ["D", "D"], "atoms_that_move_A": [["Ti", 2.52]], "Ti_at_the_top": {"neighbours_A": {"Ir": [2.44, 2.45, 2.45, 2.45]}, "next_atom_beyond_those_A": 2.96, "Voronoi_volume_A3": 17.6, "Bader_charge_e": 1.63}, "top_over_its_two_ends_eV": {"r²SCAN": [1.57, 1.57]}, "top_over_the_lowest_form_eV": {"r²SCAN": 1.87}}, {"hop": 2, "between_forms": ["A", "C"], "atoms_that_move_A": [["Ir", 2.66]], "Ir_at_the_top": {"neighbours_A": {"Ir": [2.47, 2.49, 2.49, 2.52, 2.88, 2.88, 2.92, 2.93]}, "next_atom_beyond_those_A": 3.58, "Voronoi_volume_A3": 17.7, "Bader_charge_e": 0.09}, "top_over_its_two_ends_eV": {"r²SCAN": [2.79, 2.6]}, "top_over_the_lowest_form_eV": {"r²SCAN": 2.79}}, {"hop": 3, "between_forms": ["C", "D"], "atoms_that_move_A": [["Ir", 2.66]], "Ir_at_the_top": {"neighbours_A": {"Ir": [2.48, 2.49, 2.49, 2.51, 2.85, 2.9, 2.93, 2.97]}, "next_atom_beyond_those_A": 3.52, "Voronoi_volume_A3": 17.7, "Bader_charge_e": 0.06}, "top_over_its_two_ends_eV": {"r²SCAN": [2.66, 2.56]}, "top_over_the_lowest_form_eV": {"r²SCAN": 2.86}}], "lowest_route_in_any_direction": {"hops_in_a_repeat": 7, "repeat_A": 2.72, "highest_hop": 3, "migration_barrier_eV": {"r²SCAN": 2.86, "PBEsol": 2.97, "RPBE": 2.66}}}, {"defect": "Ti as an interstitial, or on a site beside an interstitial Ir atom", "not_calculated": "The learned potential put this defect's forms, and any routes that it found, over 1 eV above another's."}], "at_the_interface": [{"defect": "Ti on a site", "searched": {"PET-MAD": {"starts": 28, "forms": 12}, "r²SCAN": {"forms": 5}}, "forms": [{"form": "A", "Ti": {"height_A": -3.35, "neighbours_A": {"Ir": [2.69, 2.69, 2.69, 2.7, 2.7, 2.7, 2.74, 2.74, 2.74, 2.74, 2.74, 2.75]}, "next_atom_beyond_those_A": 3.84, "Voronoi_volume_A3": 14.2, "from_the_nearest_Ir_site_A": 0.06, "Bader_charge_e": 1.61}, "over_the_lowest_form_eV": {"r²SCAN": 0.0}}, {"form": "B", "Ti": {"height_A": -3.37, "neighbours_A": {"Ir": [2.66, 2.68, 2.69, 2.69, 2.71, 2.71, 2.71, 2.72, 2.74, 2.75, 2.79, 2.84]}, "next_atom_beyond_those_A": 3.77, "Voronoi_volume_A3": 14.3, "from_the_nearest_Ir_site_A": 0.04, "Bader_charge_e": 1.61}, "over_the_lowest_form_eV": {"r²SCAN": 0.06}}], "lowest_form_over_the_lowest_state_of_Ti_here_eV": {"r²SCAN": 0.0, "PBEsol": 0.0, "RPBE": 0.0}}, {"defect": "Ti in place of Ir, with one Ir vacancy", "searched": {"PET-MAD": {"starts": 292, "forms": 279, "paths": 574}, "r²SCAN": {"forms": 30, "paths": 18, "further_tops_looked_at": 12}}, "forms": [{"form": "A", "Ti": {"height_A": -3.37, "neighbours_A": {"Ir": [2.66, 2.67, 2.7, 2.71, 2.71, 2.71, 2.73, 2.74, 2.75, 2.76, 2.8, 2.84]}, "next_atom_beyond_those_A": 3.76, "Voronoi_volume_A3": 14.4, "from_the_nearest_Ir_site_A": 0.05, "Bader_charge_e": 1.63}, "emptiest_Ir_site_before_it_was_emptied": {"height_A": -3.46, "neighbours_A": {"Ir": [2.66, 2.66, 2.7, 2.7, 2.7, 2.71, 2.71, 2.71, 2.74, 2.74, 2.75, 2.77]}, "next_atom_beyond_those_A": 3.79, "Voronoi_volume_A3": 14.1}, "nearest_atom_to_that_site_now_A": 2.49, "Ti_to_that_A": 5.4, "over_the_lowest_form_eV": {"r²SCAN": 0.0}}, {"form": "B", "Ti": {"height_A": -3.37, "neighbours_A": {"Ir": [2.67, 2.69, 2.69, 2.71, 2.71, 2.71, 2.73, 2.73, 2.74, 2.75, 2.76, 2.8]}, "next_atom_beyond_those_A": 3.72, "Voronoi_volume_A3": 14.3, "from_the_nearest_Ir_site_A": 0.03, "Bader_charge_e": 1.62}, "emptiest_Ir_site_before_it_was_emptied": {"height_A": -3.46, "neighbours_A": {"Ir": [2.66, 2.66, 2.7, 2.7, 2.7, 2.71, 2.71, 2.71, 2.74, 2.74, 2.75, 2.77]}, "next_atom_beyond_those_A": 3.79, "Voronoi_volume_A3": 14.1}, "nearest_atom_to_that_site_now_A": 2.52, "Ti_to_that_A": 5.43, "over_the_lowest_form_eV": {"r²SCAN": 0.06}}, {"form": "C", "Ti": {"height_A": -3.29, "neighbours_A": {"Ir": [2.63, 2.66, 2.66, 2.72, 2.73, 2.73, 2.74, 2.75, 2.78, 2.79, 2.81]}, "next_atom_beyond_those_A": 3.36, "Voronoi_volume_A3": 15.3, "from_the_nearest_Ir_site_A": 0.1, "Bader_charge_e": 1.62}, "emptiest_Ir_site_before_it_was_emptied": {"height_A": -1.16, "neighbours_A": {"Ta": [2.52, 3.09, 3.21], "Ir": [2.65, 2.66, 2.72, 2.73, 2.74, 2.77, 2.77, 2.78, 2.82]}, "next_atom_beyond_those_A": 3.81, "Voronoi_volume_A3": 15.0}, "nearest_atom_to_that_site_now_A": 1.97, "Ti_to_that_A": 2.7, "over_the_lowest_form_eV": {"r²SCAN": 0.62}}, {"form": "D", "Ti": {"height_A": -3.37, "neighbours_A": {"Ir": [2.65, 2.67, 2.68, 2.71, 2.71, 2.72, 2.74, 2.74, 2.77, 2.78, 2.85]}, "next_atom_beyond_those_A": 3.67, "Voronoi_volume_A3": 15.5, "from_the_nearest_Ir_site_A": 0.08, "Bader_charge_e": 1.61}, "emptiest_Ir_site_before_it_was_emptied": {"height_A": -3.42, "neighbours_A": {"Ir": [2.68, 2.69, 2.7, 2.7, 2.71, 2.71, 2.72, 2.72, 2.72, 2.76, 2.81, 2.88]}, "next_atom_beyond_those_A": 3.8, "Voronoi_volume_A3": 14.4}, "nearest_atom_to_that_site_now_A": 2.61, "Ti_to_that_A": 2.62, "over_the_lowest_form_eV": {"r²SCAN": 0.68}}, {"form": "E", "Ti": {"height_A": -3.37, "neighbours_A": {"Ir": [2.66, 2.68, 2.69, 2.69, 2.72, 2.72, 2.73, 2.74, 2.76, 2.79, 2.91]}, "next_atom_beyond_those_A": 3.71, "Voronoi_volume_A3": 15.7, "from_the_nearest_Ir_site_A": 0.09, "Bader_charge_e": 1.61}, "emptiest_Ir_site_before_it_was_emptied": {"height_A": -3.39, "neighbours_A": {"Ir": [2.69, 2.7, 2.7, 2.7, 2.71, 2.71, 2.73, 2.73, 2.76, 2.77, 2.77, 2.78]}, "next_atom_beyond_those_A": 3.72, "Voronoi_volume_A3": 14.4}, "nearest_atom_to_that_site_now_A": 2.63, "Ti_to_that_A": 2.63, "over_the_lowest_form_eV": {"r²SCAN": 0.76}}], "lowest_form_over_the_lowest_state_of_Ti_here_eV": {"r²SCAN": 1.07, "PBEsol": 1.36, "RPBE": 1.03}, "main_hops": [{"hop": 1, "between_forms": ["D", "E"], "atoms_that_move_A": [["Ti", 2.55]], "Ti_at_the_top": {"height_A": -3.33, "neighbours_A": {"Ir": [2.47, 2.47, 2.47, 2.51]}, "next_atom_beyond_those_A": 2.91, "Voronoi_volume_A3": 18.0, "Bader_charge_e": 1.61}, "top_over_its_two_ends_eV": {"r²SCAN": [1.43, 1.35]}, "top_over_the_lowest_form_eV": {"r²SCAN": 2.11}}, {"hop": 2, "between_forms": ["one that isn't listed", "one that isn't listed"], "atoms_that_move_A": [["Ir", 2.64]], "Ir_at_the_top": {"height_A": -2.42, "neighbours_A": {"Ti": [2.37], "Ir": [2.53, 2.55, 2.56, 2.75, 2.79, 2.81]}, "next_atom_beyond_those_A": 3.11, "Voronoi_volume_A3": 16.9, "Bader_charge_e": -0.27}, "top_over_the_lowest_form_eV": {"r²SCAN": 2.42}}, {"hop": 3, "between_forms": ["one that isn't listed", "one that isn't listed"], "atoms_that_move_A": [["Ir", 2.37]], "Ir_at_the_top": {"height_A": -2.4, "neighbours_A": {"Ti": [2.49], "Ir": [2.51, 2.54, 2.68, 2.79, 2.82, 2.98, 3.01]}, "next_atom_beyond_those_A": 3.32, "Voronoi_volume_A3": 17.5, "Bader_charge_e": -0.24}, "top_over_the_lowest_form_eV": {"r²SCAN": 2.46}}, {"hop": 4, "between_forms": ["one that isn't listed", "one that isn't listed"], "atoms_that_move_A": [["Ir", 2.52]], "Ir_at_the_top": {"height_A": -2.28, "neighbours_A": {"Ir": [2.51, 2.53, 2.57, 2.59, 2.79, 2.85, 3.03, 3.12]}, "next_atom_beyond_those_A": 3.21, "Voronoi_volume_A3": 17.7, "Bader_charge_e": -0.04}, "top_over_the_lowest_form_eV": {"r²SCAN": 2.48}}, {"hop": 5, "between_forms": ["C", "D"], "atoms_that_move_A": [["Ir", 2.56]], "Ir_at_the_top": {"height_A": -2.33, "neighbours_A": {"Ti": [2.43], "Ir": [2.57, 2.58, 2.63, 2.82, 2.84, 2.95, 3.09]}, "next_atom_beyond_those_A": 3.26, "Voronoi_volume_A3": 17.6, "Bader_charge_e": -0.22}, "top_over_its_two_ends_eV": {"r²SCAN": [1.88, 1.82]}, "top_over_the_lowest_form_eV": {"r²SCAN": 2.51}}], "lowest_route_along_[-101]": {"hops_in_a_repeat": 37, "repeat_A": {"[-101]": 5.44, "[1-21]": 9.42}, "highest_hop": 5, "migration_barrier_eV": {"r²SCAN": 2.51, "PBEsol": 2.53, "RPBE": 2.3}}, "lowest_route_along_[1-21]": {"hops_in_a_repeat": 37, "repeat_A": {"[-101]": 5.44, "[1-21]": 9.42}, "highest_hop": 5, "migration_barrier_eV": {"r²SCAN": 2.51, "PBEsol": 2.53, "RPBE": 2.3}}}, {"defect": "Ti as an interstitial, or on a site beside an interstitial Ir atom", "not_calculated": "The learned potential put this defect's forms, and any routes that it found, over 1 eV above another's."}], "result": {"in the perfect crystal": {"carried_in_r²SCAN_by": "Ti in place of Ir, with one Ir vacancy", "activation_energy_eV": {"r²SCAN": 4.43, "PBEsol": 4.8, "RPBE": 4.16}}, "along [-101]": {"carried_in_r²SCAN_by": "Ti in place of Ir, with one Ir vacancy", "activation_energy_eV": {"r²SCAN": 3.58, "PBEsol": 3.89, "RPBE": 3.33}}, "along [1-21]": {"carried_in_r²SCAN_by": "Ti in place of Ir, with one Ir vacancy", "activation_energy_eV": {"r²SCAN": 3.58, "PBEsol": 3.89, "RPBE": 3.33}}, "segregation_energy_eV_negative_if_bound": {"r²SCAN": 0.13, "PBEsol": 0.11, "RPBE": 0.12}, "easiest_top_over_the_lowest_state_in_the_perfect_crystal_eV": {"r²SCAN": 3.71, "PBEsol": 3.99, "RPBE": 3.45}, "easiest_direction_less_the_perfect_crystal_eV": {"r²SCAN": -0.85, "PBEsol": -0.91, "RPBE": -0.82}, "agreement": "The methods agree on the sign. In r²SCAN, PBEsol and RPBE the activation energy is lower along the interface. They span 0.09 eV, or 10% of the largest.", "with_the_segregation_energy_counted": {"about": "That difference plus the segregation energy is the change in the activation energy of the flux of Ti, while it's dilute and in equilibrium with the perfect crystal. A strongly bound one soon fills its sites, and then gains less.", "easiest_direction_less_the_perfect_crystal_eV": {"r²SCAN": -0.72, "PBEsol": -0.8, "RPBE": -0.71}, "agreement": "The methods agree on the sign. In r²SCAN, PBEsol and RPBE that flux has a lower activation energy along the interface. They span 0.09 eV, or 11% of the largest."}, "log10_rates": {"about": "The common logarithm of (kT/h) exp(−E/kT), per second, with that activation energy as E. The prefactor is assumed, and entropies and correlation are left out, so it may be off by a few powers of ten.", "at_100_C": {"easiest direction": {"r²SCAN": -35.5, "PBEsol": -39.6, "RPBE": -32.1, "spread": 7.5}, "perfect crystal": {"r²SCAN": -46.9, "PBEsol": -51.9, "RPBE": -43.3, "spread": 8.6}}, "at_400_C": {"easiest direction": {"r²SCAN": -13.7, "PBEsol": -16.0, "RPBE": -11.8, "spread": 4.2}, "perfect crystal": {"r²SCAN": -20.0, "PBEsol": -22.8, "RPBE": -18.0, "spread": 4.8}}}}, "structures": {"of": "Ti in place of Ir, with one Ir vacancy, at the interface, relaxed in r²SCAN", "cell_A": [[10.8748, 0.0, 0.0], [-5.4374, 9.4178, 0.0], [-5.4374, 3.1393, 24.319]], "interface_at_z_A": 12.16, "symbols": "N N N N N N N N N N N N N Ta Ta Ta Ta Ta Ta Ta Ta Ta Ta Ta Ta Ta Ir Ir Ir Ir Ir Ir Ir Ir Ir Ir Ir Ir Ir Ir Ir Ir Ta Ta Ta Ta Ta Ta Ta Ta Ta Ta Ta Ta Ta N N N N N N N N N N N N N Ta Ta Ta Ta Ta Ta Ta Ta Ta Ta Ta Ta Ta N N N N N N N N N N N N N Ta Ta Ta Ta Ta Ta Ta Ta Ta Ta Ta Ta Ta Ir Ir Ir Ir Ir Ir Ir Ir Ir Ir Ir Ir Ir Ir Ir Ir Ir Ir Ir Ir Ir Ir Ir Ir Ir Ir Ir Ir Ir Ir Ir Ir Ir Ir Ir Ir Ir Ir Ir Ir Ir Ir Ir Ir Ir Ir Ir Ir Ir Ir Ir Ir Ir Ir Ir Ir Ir Ir Ir Ir Ir Ir Ir Ir Ir Ir Ir Ir Ir Ir Ir Ir Ir Ir Ir Ir Ir Ir Ti", "lowest_form_A": [[-4.27, 4.31, 20.46], [-6.35, 6.48, 20.42], [3.69, 3.58, 20.42], [2.5, 8.65, 20.42], [1.63, 5.77, 20.4], [0.8, 2.9, 20.42], [0.4, 10.81, 20.46], [-0.44, 7.93, 20.42], [-1.3, 5.08, 20.42], [-7.56, 11.61, 20.46], [-2.55, 10.1, 20.45], [-3.4, 7.22, 20.45], [-5.48, 9.41, 20.45], [-2.58, 3.98, 21.91], [-4.75, 5.97, 21.91], [5.28, 3.02, 21.91], [-6.69, 8.13, 21.9], [3.24, 5.23, 21.88], [-3.04, 11.8, 21.9], [-8.69, 10.31, 21.91], [1.29, 7.44, 21.88], [0.36, 4.65, 21.88], [-5.88, 11.2, 21.91], [-0.79, 9.56, 21.91], [-1.69, 6.8, 21.9], [-3.81, 8.91, 21.89], [-5.08, 3.49, 24.31], [-6.48, 5.9, 24.12], [-8.05, 8.19, 24.1], [-9.35, 10.52, 24.31], [-2.43, 3.3, 24.31], [-3.69, 5.77, 24.18], [-5.12, 8.14, 24.12], [-6.58, 10.38, 24.18], [0.36, 3.32, 24.12], [-1.06, 5.6, 24.1], [-2.48, 8.16, 24.12], [-3.82, 10.44, 24.12], [3.12, 3.53, 24.1], [1.63, 5.77, 24.04], [0.14, 8.1, 24.12], [-1.15, 10.58, 24.18], [-2.57, 3.96, 13.2], [-4.73, 5.95, 13.28], [5.29, 3.02, 13.28], [4.18, 8.12, 13.29], [3.25, 5.22, 13.32], [2.42, 2.35, 13.29], [2.17, 10.29, 13.27], [1.3, 7.43, 13.33], [0.35, 4.62, 13.31], [-0.44, 1.72, 13.27], [-0.8, 9.55, 13.29], [-1.7, 6.78, 13.28], [-3.8, 8.89, 13.29], [-4.25, 4.3, 14.72], [4.53, 6.47, 14.77], [3.7, 3.56, 14.77], [2.5, 8.64, 14.77], [1.63, 5.76, 14.79], [0.79, 2.88, 14.76], [0.4, 10.8, 14.73], [-0.44, 7.91, 14.77], [-1.31, 5.06, 14.75], [-2.12, 2.16, 14.71], [-2.54, 10.09, 14.74], [-3.4, 7.2, 14.73], [-5.47, 9.38, 14.73], [-2.56, 3.83, 16.13], [-4.65, 6.0, 16.16], [5.4, 3.09, 16.15], [-6.73, 8.18, 16.16], [3.3, 5.27, 16.17], [2.47, 2.37, 16.16], [2.06, 10.35, 16.15], [1.22, 7.45, 16.18], [0.37, 4.56, 16.16], [-5.9, 11.08, 16.15], [-0.87, 9.62, 16.16], [-1.72, 6.72, 16.16], [-3.81, 8.9, 16.16], [-4.23, 4.31, 17.59], [-6.32, 6.49, 17.6], [3.72, 3.58, 17.59], [2.48, 8.67, 17.59], [1.63, 5.76, 17.59], [0.79, 2.86, 17.59], [0.38, 10.83, 17.59], [-0.46, 7.94, 17.59], [-1.32, 5.04, 17.59], [-7.57, 11.57, 17.59], [-2.55, 10.1, 17.59], [-3.4, 7.21, 17.59], [-5.48, 9.39, 17.59], [-2.56, 3.84, 19.03], [-4.66, 6.0, 19.03], [5.39, 3.1, 19.03], [-6.73, 8.19, 19.03], [3.3, 5.28, 19.02], [-2.97, 11.8, 19.03], [-8.82, 10.36, 19.03], [1.22, 7.46, 19.02], [0.37, 4.57, 19.02], [-5.9, 11.09, 19.03], [-0.87, 9.62, 19.03], [-1.72, 6.73, 19.03], [-3.81, 8.91, 19.03], [-3.82, 8.92, 2.2], [0.28, 1.9, 2.14], [-1.12, 4.22, 2.1], [-2.5, 6.56, 2.13], [-1.05, 8.88, 2.14], [3.03, 1.81, 2.14], [1.64, 4.2, 2.1], [0.26, 6.55, 2.09], [1.66, 8.94, 2.11], [5.73, 1.83, 2.1], [4.35, 4.17, 2.12], [2.98, 6.6, 2.1], [4.36, 8.97, 2.13], [8.43, 1.88, 2.1], [7.03, 4.2, 2.1], [5.65, 6.56, 2.14], [-2.44, 8.11, 4.34], [1.62, 1.08, 4.37], [0.26, 3.45, 4.31], [-1.09, 5.78, 4.33], [0.28, 8.13, 4.33], [4.36, 1.06, 4.34], [2.98, 3.42, 4.33], [1.62, 5.78, 4.31], [2.99, 8.14, 4.34], [7.08, 1.07, 4.33], [5.71, 3.42, 4.3], [4.32, 5.78, 4.32], [-5.18, 8.14, 4.37], [-1.09, 1.1, 4.35], [-2.46, 3.44, 4.32], [-3.83, 5.78, 4.33], [-1.08, 7.37, 6.56], [-2.45, 9.73, 6.57], [1.63, 2.65, 6.59], [0.28, 4.99, 6.56], [1.62, 7.35, 6.58], [0.28, 9.73, 6.56], [4.32, 2.66, 6.54], [2.98, 5.0, 6.57], [4.33, 7.34, 6.57], [2.98, 9.73, 6.6], [7.07, 2.65, 6.54], [5.7, 4.99, 6.53], [-3.8, 7.36, 6.55], [-5.19, 9.72, 6.58], [-1.11, 2.65, 6.56], [-2.43, 5.0, 6.54], [0.26, 6.58, 8.8], [-1.12, 8.98, 8.78], [1.65, 4.21, 8.79], [2.98, 6.59, 8.79], [1.59, 8.93, 8.76], [4.36, 4.25, 8.75], [5.74, 6.57, 8.77], [4.36, 8.89, 8.76], [5.68, 1.89, 8.71], [7.1, 4.24, 8.68], [-2.43, 6.6, 8.75], [-3.81, 8.93, 8.77], [0.2, 1.82, 8.76], [-1.06, 4.2, 8.74], [1.62, 5.78, 11.17], [0.16, 8.09, 11.1], [-1.14, 10.6, 11.03], [3.07, 3.54, 11.08], [4.35, 5.87, 11.06], [2.83, 8.18, 11.08], [1.58, 10.53, 10.83], [5.78, 3.48, 10.87], [-3.7, 5.76, 10.99], [-5.13, 8.1, 11.08], [-6.65, 10.43, 10.96], [-2.44, 3.23, 10.74], [-1.06, 5.64, 11.07], [-2.46, 8.2, 11.05], [-3.87, 10.46, 11.07], [0.3, 3.35, 11.01], [2.94, 1.88, 8.78]], "top_of_the_easiest_route_A": [[-4.27, 4.31, 20.46], [-6.35, 6.48, 20.42], [3.69, 3.58, 20.42], [2.5, 8.65, 20.42], [1.63, 5.77, 20.4], [0.8, 2.9, 20.42], [0.4, 10.81, 20.46], [-0.44, 7.93, 20.42], [-1.3, 5.08, 20.42], [-7.56, 11.61, 20.46], [-2.55, 10.1, 20.45], [-3.4, 7.22, 20.45], [-5.48, 9.41, 20.45], [-2.58, 3.98, 21.91], [-4.75, 5.97, 21.91], [5.28, 3.02, 21.91], [-6.69, 8.13, 21.9], [3.24, 5.23, 21.88], [-3.04, 11.8, 21.9], [-8.69, 10.31, 21.91], [1.29, 7.44, 21.88], [0.36, 4.65, 21.88], [-5.88, 11.2, 21.91], [-0.79, 9.56, 21.91], [-1.69, 6.8, 21.9], [-3.81, 8.91, 21.89], [-5.08, 3.49, 24.31], [-6.48, 5.9, 24.12], [-8.05, 8.19, 24.1], [-9.35, 10.52, 24.31], [-2.43, 3.3, 24.31], [-3.69, 5.77, 24.18], [-5.12, 8.14, 24.12], [-6.58, 10.38, 24.18], [0.36, 3.32, 24.12], [-1.06, 5.6, 24.1], [-2.48, 8.16, 24.12], [-3.82, 10.44, 24.12], [3.12, 3.53, 24.1], [1.63, 5.77, 24.04], [0.14, 8.1, 24.12], [-1.15, 10.58, 24.18], [-2.57, 3.99, 13.29], [-4.76, 5.97, 13.28], [5.3, 3.0, 13.28], [4.16, 8.15, 13.28], [3.24, 5.24, 13.34], [2.39, 2.38, 13.32], [2.16, 10.38, 13.22], [1.28, 7.46, 13.33], [0.34, 4.64, 13.32], [-0.51, 1.8, 13.29], [-0.85, 9.59, 13.17], [-1.7, 6.8, 13.27], [-3.83, 8.85, 13.31], [-4.27, 4.32, 14.74], [4.52, 6.5, 14.78], [3.69, 3.58, 14.77], [2.48, 8.69, 14.75], [1.61, 5.79, 14.8], [0.78, 2.9, 14.78], [0.39, 10.83, 14.72], [-0.45, 7.98, 14.74], [-1.31, 5.1, 14.77], [-2.14, 2.2, 14.74], [-2.58, 10.1, 14.74], [-3.42, 7.22, 14.74], [-5.5, 9.42, 14.73], [-2.57, 3.86, 16.16], [-4.67, 6.01, 16.16], [5.38, 3.11, 16.15], [-6.75, 8.2, 16.16], [3.29, 5.29, 16.18], [2.46, 2.39, 16.17], [2.04, 10.38, 16.14], [1.21, 7.48, 16.17], [0.36, 4.58, 16.18], [-5.91, 11.1, 16.16], [-0.89, 9.64, 16.13], [-1.73, 6.75, 16.16], [-3.82, 8.92, 16.16], [-4.24, 4.32, 17.6], [-6.32, 6.5, 17.6], [3.72, 3.59, 17.6], [2.47, 8.69, 17.59], [1.62, 5.78, 17.6], [0.78, 2.88, 17.6], [0.37, 10.84, 17.58], [-0.47, 7.96, 17.59], [-1.32, 5.06, 17.6], [-7.58, 11.58, 17.59], [-2.55, 10.12, 17.59], [-3.4, 7.22, 17.59], [-5.49, 9.41, 17.59], [-2.57, 3.85, 19.04], [-4.66, 6.01, 19.03], [5.39, 3.1, 19.03], [-6.74, 8.2, 19.03], [3.3, 5.28, 19.02], [-2.97, 11.8, 19.03], [-8.82, 10.37, 19.03], [1.21, 7.47, 19.02], [0.36, 4.57, 19.02], [-5.9, 11.1, 19.03], [-0.88, 9.63, 19.02], [-1.73, 6.74, 19.03], [-3.81, 8.91, 19.03], [-3.8, 8.9, 2.2], [0.3, 1.89, 2.14], [-1.1, 4.21, 2.11], [-2.5, 6.55, 2.15], [-1.04, 8.86, 2.14], [3.04, 1.8, 2.13], [1.66, 4.2, 2.09], [0.26, 6.53, 2.09], [1.66, 8.92, 2.1], [5.74, 1.82, 2.09], [4.36, 4.16, 2.1], [2.98, 6.57, 2.1], [4.37, 8.96, 2.13], [8.44, 1.87, 2.1], [7.04, 4.18, 2.12], [5.66, 6.54, 2.14], [-2.43, 8.11, 4.36], [1.63, 1.07, 4.34], [0.28, 3.42, 4.34], [-1.08, 5.75, 4.31], [0.29, 8.11, 4.32], [4.37, 1.04, 4.34], [2.99, 3.4, 4.34], [1.63, 5.76, 4.33], [3.0, 8.11, 4.33], [7.1, 1.06, 4.29], [5.71, 3.4, 4.32], [4.33, 5.75, 4.33], [-5.17, 8.11, 4.36], [-1.08, 1.07, 4.33], [-2.44, 3.42, 4.32], [-3.82, 5.76, 4.34], [-1.06, 7.33, 6.56], [-2.42, 9.69, 6.56], [1.66, 2.61, 6.58], [0.29, 4.95, 6.56], [1.62, 7.32, 6.58], [0.26, 9.7, 6.55], [4.35, 2.62, 6.55], [2.99, 4.96, 6.59], [4.35, 7.31, 6.57], [2.99, 9.65, 6.53], [7.09, 2.62, 6.5], [5.72, 4.97, 6.55], [-3.78, 7.34, 6.58], [-5.13, 9.69, 6.56], [-1.07, 2.61, 6.53], [-2.41, 4.99, 6.53], [0.29, 6.48, 8.8], [3.55, 1.4, 9.82], [1.69, 4.11, 8.8], [2.98, 6.57, 8.8], [1.58, 8.91, 8.77], [5.8, 1.92, 8.68], [4.34, 4.18, 8.76], [5.77, 6.55, 8.79], [4.4, 8.87, 8.74], [8.47, 1.76, 8.69], [7.14, 4.19, 8.71], [-2.4, 6.56, 8.75], [-3.74, 8.96, 8.78], [0.3, 1.8, 8.76], [-1.06, 4.13, 8.77], [1.6, 5.77, 11.18], [0.05, 7.9, 11.11], [3.08, 3.58, 11.2], [4.29, 5.95, 11.08], [2.66, 8.26, 11.13], [0.71, 10.42, 11.17], [5.71, 3.61, 10.86], [-3.69, 5.76, 11.01], [-5.15, 8.1, 11.07], [-6.63, 10.34, 10.98], [-2.55, 3.18, 10.92], [-1.1, 5.52, 11.11], [-2.49, 8.32, 11.03], [-4.01, 10.45, 11.23], [0.3, 3.34, 11.0], [-1.0, 8.84, 8.73]]}, "run_times": ["search for forms and paths on the learned potential PET-MAD, 17 runs (107 to 187 atoms): 2 to 2,551 s each on 8 vCPUs (AMD EPYC, Intel Xeon).", "search for forms and paths on the learned potential PET-MAD, 2 runs (186 to 188 atoms): 6,080 to 10,058 s each on 16 vCPUs (AMD EPYC).", "force constants on the learned potential PET-MAD, from which DFT's optimiser starts, 19 runs (186 to 187 atoms): 64 to 389 s each on 8 vCPUs (AMD EPYC, Intel Xeon).", "r²SCAN relaxations of forms, paths and saddles in the DFT code, 22 runs (186 to 187 atoms): 27 to 159 s each on one H100.", "r²SCAN single point, with a search for lower electronic states, in the DFT code, 20 runs (107 to 187 atoms): 44 to 140 s each on one H100.", "PBEsol stresses of the perfect crystal, for its lattice, in the DFT code (1 atoms): 5 s on 16 vCPUs (AMD EPYC).", "PBEsol single point, with a search for lower electronic states, in the DFT code, 10 runs (107 to 187 atoms): 23 to 55 s each on one H100.", "RPBE stresses of the perfect crystal, for its lattice, in the DFT code (1 atoms): 5 s on 16 vCPUs (AMD EPYC).", "RPBE single point, with a search for lower electronic states, in the DFT code, 10 runs (107 to 187 atoms): 23 to 51 s each on one H100.", "r²SCAN single point, with a search for lower electronic states, in the DFT code, 2 runs (108 to 187 atoms): 49 to 92 s each on one H200.", "PBEsol single point, with a search for lower electronic states, in the DFT code, 2 runs (108 to 187 atoms): 20 to 44 s each on one H200.", "RPBE single point, with a search for lower electronic states, in the DFT code, 2 runs (108 to 187 atoms): 27 to 47 s each on one H200.", "r²SCAN relaxations of forms, paths and saddles in the DFT code, 10 runs (107 to 108 atoms): 241 to 1,097 s each on 8 vCPUs (AMD EPYC, AMD EPYC 9755)."]}